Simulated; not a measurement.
{"formula": "Mg2P2Se6", "space_group": "R-3", "property": "point defect", "of": {"defect": "As on Se's site"}, "method": {"name": "r²SCAN+rVV10 supercell at one k-point, searched from several starting structures in PBEsol, corrected for its size, and set against HSE06's band edges", "program": "VASP 6.6.1, with our DFT code for the band edges and the permittivity, and pydefect 0.10.1 for the correction", "known_error": "Twenty-four acceptors' levels were 0.26 eV from measured ones on average, and mostly too deep; formation energies were 0.5 eV off for Schottky and Frenkel pairs, nearly all in halides, and a like calculation of neutral oxygen vacancies was 0.8 eV off."}, "notes": ["Charges from +3 to −1 were calculated, in a supercell of 50 atoms whose images lie 10.0 Å apart. There, at one mean-value k-point, away from Γ, VASP relaxed 15 defect structures with PBEsol, and then, with r²SCAN+rVV10, the best at each charge that the defect held. A relaxation stops, often at its first step in the second functional, once it is predicted to gain under 4 meV more in the first or 8 meV in the second, and that gain is counted. One that runs out of steps may have up to 50 meV left. The size correction (after Kumagai and Oba) uses a static permittivity of 5.0 to 10.5 by axis.", "The remaining notes are on the crystal's structure and ground state.", "The gap in r²SCAN+rVV10 is typically 20 to 30% too narrow, by our tests."], "values": {"host_band_gap_eV": 3.01, "stable_charges": null, "transition_levels": [{"charges": "+1/0", "above_valence_band_eV": 0.42, "below_conduction_band_eV": 2.59}, {"charges": "0/-1", "above_valence_band_eV": 1.2, "below_conduction_band_eV": 1.81}], "formation_energy_with_fermi_level_at_valence_band_top_eV": {"+3": null, "+2": null, "+1": null, "0": 1.54, "-1": 2.74}, "formation_energy_with_fermi_level_in_mid_gap_eV": 1.24, "growth_for_these_energies": {"favours_the_defect": "most", "chemical_potentials_from_elements_at_0_K_eV": {"As": 0.0, "Se": -0.35}, "in_equilibrium_with": ["elemental As", "elemental P", "solid MgSe from the Materials Project"]}, "unpaired_electrons": {"+1": null, "0": 1, "-1": 0}, "capture_of_a_carrier": {"charge_before": 0, "captures": "electron", "zero_phonon_line_eV": 1.81, "relaxation_energy_eV": 0.4, "mean_phonon_energy_meV": 36, "huang_rhys_factor": null, "classical_barrier_to_nonradiative_capture_eV": null, "emission_peak_if_radiative_eV": 1.41, "emission_width_at_300_K_eV": 0.36}}, "structure": {"cell": {"a": 6.394, "c": 20.234}, "sites": [["Mg", "6c", 0, 0, 0.1678], ["P", "6c", 0, 0, 0.4451], ["Se", "18f", 0.0016, 0.3384, 0.2514]], "relaxed_in": "r²SCAN+rVV10", "starting_structure": "a measured one from the Crystallography Open Database"}, "ground_state": {"method": "r²SCAN+rVV10", "program": "our DFT code", "energy_above_hull_meV_per_atom": 0, "magnetic_order": "none"}, "notes_on_the_results": {"notes": ["Aligned by the mean electrostatic potential, HSE06's valence-band top lies 0.33 eV below r²SCAN+rVV10's, and its conduction-band bottom 0.24 eV above r²SCAN+rVV10's, whose gap is 2.44 eV with the supercell's settings. Unless it is said below, a deep level stays put while those edges move, so its depth changes by that edge's shift.", "At a charge of −1, it has 1 P at 2.19 Å, where Se had 1 P at 2.19 Å. At a charge of 0, with one unpaired electron and 60% of the atoms' spin on one As, it has 1 P at 2.25 Å, where Se had 1 P at 2.19 Å. At a charge of +1, with two unpaired electrons and 61% of the atoms' spin on one As, it has 1 P at 2.31 Å, where Se had 1 P at 2.19 Å.", "At a charge of +3 it or the atoms near it can rearrange, but the best such structure that was found didn't come out stable: it has 5 Se at 2.49 to 2.86 Å, where Se had 1 P at 2.19 Å (of which 1 P is now 4.32 Å away), and lies 2.9 Å off the site.", "At a charge of 0 the defect can capture an electron from the conduction-band bottom, which frees 1.81 eV. The atoms then move, by 2.3 amu^½ Å in mass-weighted distance, and give 0.40 eV to phonons, so the emission peaks at 1.41 eV. Of that relaxation, 0.09 eV is the correction for the cell's size, mostly for the ions' polarisation beyond it. The motion and its forces are only those within the cell. By the forces that set off that motion, the phonons' mean energy is 36 meV. That makes the band 0.28 eV wide at half its height in the cold, and 0.36 eV at 300 K. The classical barrier to capture and the Huang–Rhys factor are too sensitive to the small forces that were left on the initial structure to be given. Any error in HSE06's gap passes into these energies. Stiff modes rule the phonons' mean energy, so a Huang–Rhys factor made from it would be a lower bound. The electron is taken from its band's edge, though by this method it first traps itself in this crystal, by perhaps 0.26 eV, which would lower the zero-phonon line by as much. In our tests in GaN, this method's emission peaks were 0.15 to 0.9 eV too low.", "Where this defect's charge is +3 or +2, an atom has left its site, or a carrier lies some way off, so the defect has no clear centre. The size correction's point charge is then put at whichever of several places, among the defect's parts, makes the correction largest. One point charge describes so extended a defect only roughly, so those energies and their levels are less sure.", "With the Fermi level less than 0.26 eV below the conduction-band bottom its energy is below zero, so it would form until it had pushed the Fermi level back.", "The size correction reaches 1.8 eV, so the energy at a charge of +3 is less sure. Each charge's spin was chosen in PBEsol, at a k-point that splits degenerate levels, so a higher one may be the true one. Only the nearest neighbours are listed, so longer bonds may be left out. HSE06 often makes so wide a gap too narrow, by a few tenths of an eV or, in the widest, by over 2 eV, so levels may lie further from one edge or both than is given, and one just inside the true gap may be missed. The edges' error also passes into the formation energies of charged states, and of those with a shallow or localised carrier.", "At one or more charges, the potentials at the distant atoms, on which the correction for the supercell's size is aligned, disagree among themselves. So that correction is unusually uncertain there, and the values that it's likeliest to spoil aren't given.", "With two or more holes, this defect may have a lower structure than the search found, since the atoms around it can then bond or move in more ways than were tried. So the values that this is likeliest to change aren't given, and the others are for the structures that were found."]}, "run_times": {"this_property": ["Our DFT code, r²SCAN single point, 2 runs (10 atoms): 6 s (50 k-points) and 24 s (196 k-points) on 4 vCPUs (Intel Xeon).", "Our DFT code, r²SCAN single point with band energies, 4 runs (10 atoms): from 7 s (50 k-points, bands at 45 k-points) to 22 s (50 k-points, bands at 65 k-points) on 4 vCPUs, summing to 48 s.", "Our DFT code, HSE06 single point with band energies (10 atoms, 50 k-points, bands at 4 k-points): 74 s on 16 vCPUs (AMD EPYC).", "Our DFT code, r²SCAN DFPT Γ-point phonons, permittivity and Born charges with their ground state (10 atoms, 81 k-points, further k-points of its own for the field's response): 52 s on 16 vCPUs (AMD EPYC).", "pydefect, finite-size charge corrections, 18 runs: 2 to 4 s each on 4 vCPUs, summing to 39 s.", "Its runs, timed or not, include those on the perfect crystal, and any on an element, but not those behind its hull of competing phases."]}}